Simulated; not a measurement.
{"formula": "Ni2PdAl3", "space_group": "P4/mmm", "property": "optical response and colour of a metal", "method": {"name": "r²SCAN", "program": "dft", "known_error": "In our tests on 21 metals, its reflectance near 633 nm missed the measured one by 4 percentage points in the median, but by 19 to 28 in copper, TiN and AuAl₂, and in an earlier test by 38 in VN."}, "notes": ["The spectrum is that of independent particles, without local fields or spin–orbit coupling. The free electrons' damping isn't calculated, but taken as 0.1 eV. The transitions between bands are smeared by 0.1 eV, and their lifetimes, which would smooth peaks and dips, are left out.", "A reflectance is a flat surface's at normal incidence, and the colour is that of its mirror reflection in daylight. They and ε are means over polarisations. The film is free-standing and has that mean ε, and the sunlight is AM1.5G. The sphere is far smaller than the wavelength, and a value for a range is a mean over photon energy. The dip is the lowest clear local minimum from 390 to 750 nm, and its place is only rough.", "The lowest plasmon is taken as the first energy at which ε₁ rises through zero with an ε₂ under 2, or under 5 if that zero is sharp. The strongest peak of energy loss can lie far higher. Over 8 eV ε₁ often grazes zero, so the plasmon can be many eV wide, and another zero could have counted. Its energy hasn't been tested against measurement."], "values": {"unscreened_plasma_energy_of_free_electrons_eV": 7.05, "least_unscreened_plasma_energy_over_polarisations_eV": 6.63, "polarisation_of_plasmon_and_onset": "none, as they are those of the mean ε", "lowest_plasmon_eV": 18.18, "interband_onset_eV": null, "reflectance_percent": {"450 nm": 41, "550 nm": 30, "633 nm": 38, "650 nm": 45}, "permittivity_at_633_nm": {"ε1": -1.4, "ε2": 4.8}, "dip_in_reflectance": {"wavelength_nm": 580, "reflectance_percent": 28}, "interband_ε2": {"0.5 eV": 24, "0.75 eV": 9.2, "1 eV": 3.1, "1.25 eV": 2.4, "1.5 eV": 3.1, "2 eV": 4.3, "3 eV": 13, "5 eV": 8.3}, "plasmonic_quality_−ε1/ε2_at_633_nm": 0.29, "colour_CIELAB": {"L*": 63, "a*": 7, "b*": -12, "C*": 14}, "sunlight_absorbed_by_an_opaque_piece_percent": 35, "daylight_through_a_10_nm_film_percent": 51, "width_of_hyperbolic_range_eV": 0.0, "absorption_of_a_small_sphere_in_water_um2_per_um3": {"400 to 700 nm": 22, "700 to 1350 nm": 7.3}, "mean_interband_ε2_from_800_to_2500_nm": 6.5}, "structure": {"cell": {"a": 2.911, "c": 8.904}, "sites": [["Ni", "2g", 0, 0, 0.3415], ["Pd", "1a", 0, 0, 0], ["Al", "1d", 0.5, 0.5, 0.5], ["Al", "2h", 0.5, 0.5, 0.1845]], "relaxed_in": "r²SCAN", "starting_structure": "a calculated one from the Alexandria database"}, "ground_state": {"method": "r²SCAN", "program": "dft", "energy_above_hull_meV_per_atom": 22, "magnetic_order": "none"}, "notes_on_the_results": {"notes": ["The free electrons' plasma energy is 7.05 eV (7.3 across c and 6.6 along c). The mean ε₁ first rises through zero at 2.03 eV, but with an ε₂ of 5.0 that is too damped to count as a plasmon. The lowest zero that is sharp, or has little loss, is the plasmon at 18.18 eV.", "Up to 8 eV, the mean ε₂ of the transitions between bands has a local peak of 13 at 3.0 eV. It is already over 1 at 0.3 eV, the lowest energy that is looked at, so no onset is given. A clear window, in which it stays under 1 just above the plasmon, is looked for only where the plasmon lies under 5 eV.", "At 633 nm, by axis, ε is −0.75 + 4.9i across c and −2.6 + 4.6i along c. Depending on the polarisation, it reflects 34% across c and 46% along c, a contrast of 12 points.", "Between 0.5 and 5 eV, a small sphere of it in water absorbs with its most prominent peak at 1.86 eV, where its cross-section for each volume is 41 μm² per μm³ and ε is −2.7 + 4.6i for the polarisation that absorbs most. The sphere's plasmon needs ε₁ near −3.5 and a small ε₂.", "From 3.50 eV to 4.34 eV, ε₁ is negative for one polarisation and positive for another, and that is the widest of several such stretches. But to count as hyperbolic it has to be larger in size than ε₂ in both, and no such range is 0.05 eV wide. Within that stretch it comes nearest at 3.92 eV, where ε is 2.3 + 8.1i across c and −1.6 + 8.5i along c."]}, "run_times": {"this_property": ["r²SCAN single point with independent-particle optics (6 atoms, 768 k-points, 192-point k-mesh for the optics, 73 bands, k·p interpolation between the k-points): 49 s on 4 vCPUs (AMD EPYC)."]}}